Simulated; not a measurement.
{"material": "amorphous Mg₀.₇Tb₀.₃O₁.₁₅ on GaN", "family": "amorphous insulators on GaN and silicon carbide", "design": {"channel": "GaN", "host": "Mg", "guest": "Tb", "share": 0.3, "nitrogen": 0}, "what": "one cell of amorphous Mg₀.₇Tb₀.₃O₁.₁₅", "formula": "Mg38Tb16O62", "method": "Quenched from the melt with the learned potential PET-MAD, which also gave the vibrations, and relaxed with its cell in r²SCAN (our DFT code). The gap with vibrations is from one snapshot, so its difference from the gap at rest is noisy. A gap is at Γ. It passes over one filled level for every 20 anions, and up to as many empty ones that are spread over fewer than ten atoms. The optical permittivity is from r²SCAN in VASP.", "check_against_measurements": {"summary": "Barriers for holes were compared with 18 photoemission values from three groups, mostly of simple oxides on GaN. A change of insulator within one group's values was 0.63 eV off, against 1.03 eV for predicting no change, but among the metal oxides alone it was hardly better than predicting no change. Barriers for electrons failed the same check (1.6 eV off, no better than no change), and oxynitrides, the interface's own dipole and the other properties are unchecked.", "properties": {"barrier for holes": {"bar": "missed, with an error in a change of 0.63 eV, where 0.5 was allowed and predicting no change gives 1.03", "least_change_taken_as_resolved": "0.65 eV"}}, "failed": {"barrier for electrons": "an error in a change of 1.63 eV, against a bar of 0.50 and 1.60 for predicting no change"}}, "known_limit": "Against 12 measured cases on GaN and SiC, ten of this method's conduction edges were within about 0.8 eV, as often high as low. MgO's was about 3 eV too low, and that of an oxide of Al and Ti 1.5 eV too high. So a change in the barrier for electrons between insulators was no better than predicting none. Where our DFT code holds a lanthanide's 4f shell in the core, it uses pslibrary's PAW files with an added f projector. That projector was set by agreement with VASP, so a repeat in VASP isn't wholly independent.", "caveats": ["The learned potential treated Tb as Y. DFT has Tb with its 4f shell in the core, so the edges leave out any 4f levels.", "By our own rule, a cell is partly crystallised if its cations' strongest Bragg peak is over half a perfect crystal's. Glassy ones have 0.15 to 0.4 of it, and some lie between.", "The hybrid's gaps of these glasses can miss those of real films by about 2 eV either way. Silica's is 9.9 eV against a measured 8.9 (Afanas'ev and Stesmans, 2000), and MgO's barriers on GaN are 2.3 eV for holes and 0.1 for electrons, against a measured 1.2 and 2.8 (Supardan and colleagues, 2019)."], "quench_ps": 14.1, "partly_crystallised": false, "density_g_cm3": 4.997, "optical_permittivity_zz": 3.305, "gap_ev": {"r2scan": 3.602, "hse06": 4.547, "dielectric_dependent_pbe0": 5.756, "dielectric_dependent_pbe0_with_vibrations": 5.463}, "cations": {"Mg": {"anions_around": 4.474, "median_bond_angstrom": 2.009}, "Tb": {"anions_around": 6.562, "median_bond_angstrom": 2.335}}, "largest_force_left_ev_angstrom": 0.044, "structure_from_learned_potential": {"lattice_angstrom": [[11.378, 0.0, 0.0], [0.0, 11.378, 0.0], [0.0, 0.0, 11.378]], "sites_fractional": [["O", 0.9318, 0.515, 0.25], ["Mg", 0.6686, 0.9251, 0.3998], ["O", 0.6854, 0.1883, 0.5933], ["O", 0.4629, 0.3475, 0.0068], ["Mg", 0.0164, 0.1361, 0.6731], ["O", 0.8908, 0.7257, 0.6181], ["Tb", 0.3048, 0.3561, 0.1179], ["Tb", 0.0354, 0.8559, 0.6957], ["Mg", 0.2141, 0.602, 0.0387], ["Tb", 0.746, 0.7554, 0.7393], ["O", 0.175, 0.9191, 0.8536], ["Mg", 0.27, 0.7645, 0.8287], ["O", 0.3738, 0.6125, 0.7964], ["Mg", 0.5217, 0.1464, 0.5473], ["O", 0.4122, 0.8797, 0.8113], ["Tb", 0.3849, 0.2297, 0.8613], ["Mg", 0.5121, 0.8297, 0.6045], ["Mg", 0.4347, 0.4792, 0.8926], ["O", 0.5705, 0.6876, 0.1897], ["Mg", 0.827, 0.5541, 0.378], ["O", 0.921, 0.7906, 0.8549], ["O", 0.9295, 0.2378, 0.0605], ["Tb", 0.853, 0.1505, 0.8877], ["Tb", 0.5527, 0.4884, 0.1498], ["O", 0.6443, 0.8255, 0.9089], ["Mg", 0.4126, 0.924, 0.4127], ["O", 0.7174, 0.29, 0.8577], ["O", 0.7876, 0.5757, 0.789], ["Mg", 0.6511, 0.7058, 0.0359], ["O", 0.0676, 0.8327, 0.471], ["Tb", 0.197, 0.5391, 0.7487], ["Mg", 0.5577, 0.4106, 0.412], ["O", 0.1212, 0.6567, 0.9043], ["O", 0.8201, 0.9725, 0.4733], ["O", 0.181, 0.727, 0.6761], ["O", 0.5459, 0.8162, 0.4312], ["O", 0.8911, 0.028, 0.7333], ["Mg", 0.7984, 0.3151, 0.512], ["Mg", 0.4422, 0.0983, 0.2405], ["O", 0.4566, 0.9432, 0.1481], ["Tb", 0.0495, 0.3713, 0.9374], ["Mg", 0.6692, 0.1349, 0.3026], ["Mg", 0.1922, 0.0783, 0.2208], ["O", 0.3887, 0.1371, 0.6852], ["Mg", 0.8946, 0.8116, 0.4706], ["Mg", 0.74, 0.4642, 0.9183], ["Tb", 0.9061, 0.0552, 0.1573], ["O", 0.8118, 0.2226, 0.3284], ["O", 0.582, 0.1668, 0.1645], ["Tb", 0.0746, 0.828, 0.0081], ["O", 0.6373, 0.9327, 0.6726], ["Mg", 0.5646, 0.966, 0.8259], ["O", 0.0439, 0.0743, 0.3119], ["O", 0.4795, 0.5672, 0.4445], ["Mg", 0.9144, 0.111, 0.4184], ["Mg", 0.6384, 0.3137, 0.7057], ["O", 0.4544, 0.2939, 0.4898], ["O", 0.9067, 0.4612, 0.4995], ["O", 0.1352, 0.4397, 0.0951], ["O", 0.3164, 0.7632, 0.0039], ["Mg", 0.2305, 0.7716, 0.5167], ["Mg", 0.3228, 0.2981, 0.3714], ["O", 0.7809, 0.7246, 0.3697], ["Mg", 0.6112, 0.0103, 0.0937], ["Mg", 0.8827, 0.5398, 0.6483], ["O", 0.9058, 0.4984, 0.9904], ["O", 0.5724, 0.5778, 0.9543], ["O", 0.6951, 0.3874, 0.0727], ["O", 0.9764, 0.999, 0.9861], ["Tb", 0.1228, 0.8422, 0.2875], ["O", 0.4359, 0.3981, 0.2745], ["Tb", 0.0905, 0.3727, 0.5021], ["O", 0.3053, 0.2001, 0.2291], ["Mg", 0.8185, 0.8805, 0.9619], ["Mg", 0.3295, 0.2817, 0.6043], ["O", 0.2558, 0.4047, 0.894], ["Tb", 0.8389, 0.3603, 0.1838], ["Tb", 0.4976, 0.5289, 0.6302], ["O", 0.1995, 0.4405, 0.3507], ["O", 0.7529, 0.0362, 0.0035], ["Mg", 0.6077, 0.2468, 0.012], ["O", 0.0134, 0.4808, 0.7557], ["Mg", 0.2991, 0.9832, 0.6944], ["Mg", 0.341, 0.5465, 0.339], ["O", 0.8109, 0.7369, 0.0738], ["Mg", 0.1673, 0.0593, 0.4651], ["O", 0.5089, 0.091, 0.934], ["Mg", 0.8016, 0.8141, 0.2243], ["O", 0.5721, 0.6933, 0.6869], ["O", 0.2461, 0.4324, 0.6035], ["O", 0.3488, 0.5613, 0.144], ["O", 0.268, 0.9813, 0.346], ["Mg", 0.9283, 0.6173, 0.1132], ["O", 0.0953, 0.68, 0.1525], ["O", 0.1924, 0.9373, 0.1206], ["Mg", 0.6045, 0.6689, 0.3652], ["O", 0.1345, 0.019, 0.6316], ["O", 0.9545, 0.2234, 0.5413], ["O", 0.212, 0.2233, 0.4867], ["O", 0.6829, 0.4815, 0.3089], ["Mg", 0.5014, 0.7178, 0.8486], ["O", 0.2802, 0.7207, 0.3455], ["O", 0.5367, 0.0584, 0.3945], ["Mg", 0.1014, 0.5229, 0.2398], ["O", 0.6614, 0.4291, 0.5734], ["O", 0.726, 0.9725, 0.2383], ["Mg", 0.9492, 0.6128, 0.8618], ["O", 0.9577, 0.8737, 0.1939], ["Tb", 0.3438, 0.9653, 0.9882], ["O", 0.2551, 0.1429, 0.9724], ["Mg", 0.7621, 0.0376, 0.6229], ["O", 0.0347, 0.2071, 0.8285], ["Tb", 0.3901, 0.7562, 0.1796], ["Mg", 0.1115, 0.0757, 0.9102], ["O", 0.4782, 0.3735, 0.7522], ["O", 0.354, 0.8841, 0.566]]}, "structure_after_r2scan": {"lattice_angstrom": [[11.338, 0.065, -0.004], [0.065, 11.191, -0.009], [-0.004, -0.009, 11.676]], "sites_fractional": [["O", 0.937, 0.5255, 0.2549], ["Mg", 0.6736, 0.9212, 0.3951], ["O", 0.6877, 0.1956, 0.599], ["O", 0.4637, 0.3495, 0.0072], ["Mg", 0.0155, 0.1388, 0.6666], ["O", 0.8934, 0.7344, 0.6275], ["Tb", 0.3031, 0.3458, 0.1147], ["Tb", 0.0371, 0.8596, 0.7049], ["Mg", 0.2115, 0.5849, 0.0258], ["Tb", 0.7477, 0.767, 0.7491], ["O", 0.1816, 0.922, 0.8518], ["Mg", 0.2725, 0.7634, 0.8246], ["O", 0.3756, 0.6139, 0.7895], ["Mg", 0.5282, 0.1515, 0.546], ["O", 0.4144, 0.8847, 0.8042], ["Tb", 0.3916, 0.2351, 0.8568], ["Mg", 0.5138, 0.8352, 0.6093], ["Mg", 0.434, 0.4865, 0.8973], ["O", 0.5473, 0.688, 0.2007], ["Mg", 0.826, 0.5559, 0.3791], ["O", 0.9181, 0.7945, 0.8697], ["O", 0.9312, 0.241, 0.0447], ["Tb", 0.8576, 0.1428, 0.8844], ["Tb", 0.5482, 0.4881, 0.1562], ["O", 0.638, 0.8324, 0.9177], ["Mg", 0.4201, 0.9272, 0.4161], ["O", 0.7198, 0.2908, 0.864], ["O", 0.7861, 0.5815, 0.7952], ["Mg", 0.6245, 0.7161, 0.0502], ["O", 0.0667, 0.8464, 0.4708], ["Tb", 0.1944, 0.538, 0.745], ["Mg", 0.5492, 0.4124, 0.4168], ["O", 0.1245, 0.6618, 0.8977], ["O", 0.8182, 0.9786, 0.4702], ["O", 0.1839, 0.727, 0.6701], ["O", 0.5515, 0.8172, 0.4418], ["O", 0.8947, 0.024, 0.7259], ["Mg", 0.7981, 0.3248, 0.5328], ["Mg", 0.4531, 0.0951, 0.2346], ["O", 0.462, 0.9421, 0.141], ["Tb", 0.0472, 0.3716, 0.9334], ["Mg", 0.6782, 0.1337, 0.2902], ["Mg", 0.2003, 0.0646, 0.2278], ["O", 0.3923, 0.137, 0.6855], ["Mg", 0.8941, 0.8163, 0.4806], ["Mg", 0.7358, 0.4761, 0.9261], ["Tb", 0.9087, 0.06, 0.1497], ["O", 0.8311, 0.2085, 0.2914], ["O", 0.5873, 0.1671, 0.158], ["Tb", 0.0817, 0.8328, 0.0044], ["O", 0.6396, 0.9404, 0.6756], ["Mg", 0.5648, 0.971, 0.8228], ["O", 0.0453, 0.0514, 0.3042], ["O", 0.4675, 0.5679, 0.4527], ["Mg", 0.9175, 0.1089, 0.4071], ["Mg", 0.6417, 0.3187, 0.7161], ["O", 0.4463, 0.2937, 0.4922], ["O", 0.9038, 0.4674, 0.5068], ["O", 0.1258, 0.4251, 0.0991], ["O", 0.3342, 0.7602, 0.9916], ["Mg", 0.2298, 0.772, 0.512], ["Mg", 0.3218, 0.2889, 0.367], ["O", 0.785, 0.7325, 0.3743], ["Mg", 0.615, 0.0096, 0.086], ["Mg", 0.8825, 0.5476, 0.655], ["O", 0.907, 0.5042, 0.9971], ["O", 0.5669, 0.5833, 0.9606], ["O", 0.6978, 0.3944, 0.0771], ["O", 0.9947, 0.0135, 0.9849], ["Tb", 0.11, 0.8362, 0.2844], ["O", 0.4351, 0.393, 0.2777], ["Tb", 0.0853, 0.3664, 0.4897], ["O", 0.3102, 0.189, 0.2276], ["Mg", 0.8104, 0.8631, 0.9824], ["Mg", 0.3143, 0.2617, 0.5931], ["O", 0.2545, 0.4247, 0.9045], ["Tb", 0.8559, 0.3668, 0.1683], ["Tb", 0.4994, 0.535, 0.6361], ["O", 0.1982, 0.4314, 0.3482], ["O", 0.7633, 0.0303, 0.0071], ["Mg", 0.6131, 0.2528, 0.0116], ["O", 0.0086, 0.4862, 0.7642], ["Mg", 0.3024, 0.9822, 0.6944], ["Mg", 0.3367, 0.5413, 0.3405], ["O", 0.7866, 0.723, 0.0868], ["Mg", 0.1665, 0.033, 0.468], ["O", 0.5141, 0.0948, 0.931], ["Mg", 0.8011, 0.811, 0.2269], ["O", 0.5755, 0.6998, 0.6942], ["O", 0.2222, 0.4069, 0.6124], ["O", 0.3374, 0.5546, 0.1448], ["O", 0.2704, 0.9601, 0.3459], ["Mg", 0.9288, 0.6267, 0.117], ["O", 0.1021, 0.6777, 0.1413], ["O", 0.2077, 0.9225, 0.1255], ["Mg", 0.5952, 0.6657, 0.3684], ["O", 0.1377, 0.0202, 0.6364], ["O", 0.9474, 0.2199, 0.5334], ["O", 0.2061, 0.2052, 0.4715], ["O", 0.6734, 0.4925, 0.3216], ["Mg", 0.4995, 0.7214, 0.8523], ["O", 0.2571, 0.7046, 0.3457], ["O", 0.5428, 0.0636, 0.3905], ["Mg", 0.1104, 0.5249, 0.2353], ["O", 0.6622, 0.4342, 0.5839], ["O", 0.726, 0.9683, 0.2357], ["Mg", 0.9476, 0.6154, 0.868], ["O", 0.9525, 0.863, 0.1656], ["Tb", 0.3514, 0.9669, 0.9844], ["O", 0.2596, 0.1519, 0.9701], ["Mg", 0.7653, 0.0413, 0.6182], ["O", 0.0359, 0.21, 0.818], ["Tb", 0.3645, 0.7585, 0.1768], ["Mg", 0.1208, 0.0847, 0.9004], ["O", 0.4855, 0.382, 0.7624], ["O", 0.3538, 0.8878, 0.5628]]}, "run_times": ["r²SCAN and HSE06 on the channel's crystal in our DFT code (4 atoms): 11 s on 16 vCPUs (Intel Xeon).", "melt, quench and vibrations of the glass with PET-MAD, 6 runs (116 atoms): 1,697 to 2,858 s each on 4 vCPUs (AMD EPYC).", "r²SCAN relaxation of the glass in our DFT code, 6 runs (116 atoms): 126 to 514 s each on 16 vCPUs (Intel Xeon).", "levels of the glass in our DFT code, once with HSE06 and twice with dielectric-dependent PBE0, 6 runs (116 atoms): 376 to 1,249 s each on 16 vCPUs (Intel Xeon).", "melt and quench of the insulator on the channel with PET-MAD, 10 runs (306 atoms): 1,221 to 1,643 s each on 16 vCPUs (AMD EPYC, Intel Xeon).", "r²SCAN relaxation of the stack in our DFT code, 10 runs (396 atoms): 517 to 2,333 s each on 16 vCPUs (Intel Xeon)."]}